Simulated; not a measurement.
{"formula": "CuAsSe2", "space_group": "Pnma", "property": "electric field gradients and quadrupole couplings", "method": {"name": "r²SCAN+rVV10", "program": "dft", "known_error": "In our tests on 74 crystals, 83 quadrupole couplings of various elements lay typically 10% from the measured ones, and within 25% four times in five, though small ones can be far off."}, "notes": ["The gradients are for atoms at rest. Vzz is the tensor's principal value of largest size. A coupling is the size of eQVzz/h, for the isotope's tabulated quadrupole moment Q (Stone, IAEA, INDC(NDS)-0833, 2021). A site's number counts its element's sites in the structure's order.", "The remaining notes are on the crystal's structure and ground state.", "r²SCAN+rVV10 puts Cu's and Ag's filled d levels too high, so such a compound's gap is typically 0.6 to 1.1 eV too narrow, and can close."], "values": {"sites": {"Cu": {"Vzz_1e21_V_per_m2": -1.01, "asymmetry": 0.25, "Vzz_axis": "at 68° to its shortest bond (to Se)", "isotope": "63Cu", "quadrupole_coupling_size_MHz": 5.36, "highest_NQR_line_MHz": 2.71}, "As": {"Vzz_1e21_V_per_m2": -14.6, "asymmetry": 0.04, "isotope": "75As", "quadrupole_coupling_size_MHz": 109, "highest_NQR_line_MHz": 54.8}, "Se1": {"Vzz_1e21_V_per_m2": 32.3, "asymmetry": 0.09}, "Se2": {"Vzz_1e21_V_per_m2": -25.6, "asymmetry": 0.41}}}, "structure": {"cell": {"a": 6.182, "b": 3.814, "c": 14.755}, "sites": [["Cu", "4c", 0.2391, 0.25, 0.173], ["As", "4c", 0.2504, 0.25, 0.9332], ["Se", "4c", 0.1338, 0.25, 0.5927], ["Se", "4c", 0.3565, 0.25, 0.3269]], "relaxed_in": "r²SCAN+rVV10", "starting_structure": "a calculated one from the Open Quantum Materials Database"}, "ground_state": {"method": "r²SCAN+rVV10", "program": "dft", "energy_above_hull_meV_per_atom": 23, "magnetic_order": "none"}, "notes_on_the_results": {"notes": ["By Löwdin's projections, Cu's d orbitals hold 9.78 electrons, and dxy + dx²−y² − (dxz + dyz)/2 − dz² is −0.01, with z along the axis of Vzz. These counts move charge from anions to cations, so they compare only between sites with like neighbours, and to about 0.03 electron. A positive imbalance makes Vzz more positive, but uneven p orbitals, which aren't counted, often outweigh it."]}, "run_times": {"this_property": ["r²SCAN+rVV10 single point with electric field gradients (16 atoms, 112 k-points): 41 s on 4 vCPUs (AMD EPYC).", "r²SCAN+rVV10 single point (16 atoms, 112 k-points): 66 s on 4 vCPUs (AMD EPYC).", "Together these used 7.1 vCPU-minutes."]}}